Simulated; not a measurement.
{"formula": "Na2ErWO4(PO4)", "space_group": "Ibca", "property": "refractive index and optical absorption", "method": {"name": "r²SCAN by independent particles, moved to HSE06's gap, without excitons, local fields, phonons or spin–orbit coupling", "program": "our DFT code", "known_error": "We have no test with 4f electrons held in the core, and in our tests on 54 other crystals with direct gaps over 1.2 eV, it missed the refractive index measured below the gap by 3% on average."}, "notes": ["If p, d or f levels of W form a band edge, spin–orbit coupling mixes them, which can brighten a weak or forbidden transition, though not one that parity forbids, and can shrink the spread between polarisations. The 4f electrons of Er are held in the core, so every transition from or to them is missing, and the real crystal can absorb light below these onsets.", "The onsets share the error of HSE06's gap. In our tests on 35 oxides of early transition metals to which it gave over 4 eV, HSE06's gap was always wider than the measured one, mostly an edge of absorption, by 1.0 eV on average.", "Coordinates of k are in the reciprocal axes of the conventional cell.", "The remaining notes are on the crystal's structure and ground state.", "Er is calculated as trivalent, with its 4f electrons held in the core, so their moment and levels are left out. Its PAW file is pslibrary's, regenerated with an added f projector that was set by agreement with VASP.", "The gap in r²SCAN is usually too narrow, but the 4f levels that are left out, above all Pr's and Tb's, can really lie inside a wide gap, and make the real one narrower still.", "The ground state's values with spin–orbit coupling are our DFT code's without it, plus the changes that VASP finds in r²SCAN, since our DFT code can't add it with our PAW files that hold 4f electrons in the core."], "caution": "Some of these results are doubtful; see the notes after them.", "structure": {"cell": {"a": 6.818, "b": 12.01, "c": 17.979}, "sites": [["Na", "16f", 0.0056, 0.055, 0.1543], ["Er", "8d", 0.25, 0.321, 0], ["W", "8e", 0, 0.25, 0.323], ["P", "8d", 0.25, 0.068, 0], ["O", "16f", 0.0402, 0.1292, 0.769], ["O", "16f", 0.0737, 0.1481, 0.0066], ["O", "16f", 0.2127, 0.2269, 0.3795], ["O", "16f", 0.2405, 0.0083, 0.5683]], "relaxed_in": "r²SCAN", "starting_structure": "a calculated one from the Materials Project"}, "values": {"refractive_index_at_long_wavelengths": 1.7, "electronic_permittivity": 2.91, "refractive_index_at_589_nm": 1.73, "refractive_index_at_589_nm_by_polarisation": {"along a": 1.71, "along b": 1.75, "along c": 1.72}, "birefringence_at_long_wavelengths": 0.039, "birefringence_at_589_nm": 0.041, "abbe_number": 48, "onset_of_direct_absorption_at_1_per_μm_eV": 6.52, "onset_above_band_gap_eV": 0.04, "onset_of_direct_absorption_at_10_per_μm_eV": 6.77, "direct_absorption_at_589_nm_per_μm": 0, "efficiency_of_an_ideal_solar_cell_0.5_μm_thick_by_direct_absorption_percent": 0.0}, "ground_state": {"method": "r²SCAN", "program": "our DFT code", "energy_above_hull_meV_per_atom": 23, "magnetic_order_without_4f_moments": "none"}, "notes_on_the_results": {"notes": ["Every transition is moved up by 1.11 eV, which makes the least direct gap 6.48 eV, as in HSE06. That is also its band gap.", "The transition across r²SCAN's least direct gap, at the zone-boundary point k = (0, 0, 1), is weak: its Kane energy 2|p|²/m is 0.17 eV, as a mean over polarisations (0.50 along a, 0.00 along b and 0.00 along c). That is summed over the 2 transitions within about 0.03 eV of the lowest. The first transition at that point whose mean Kane energy is 1 eV or more lies 0.40 eV higher.", "Some polarisation reaches 1 per μm at 6.49 eV, and at 6.61 eV all of them do, a spread of 0.11 eV. By axis, it is first reached at 6.49 eV along a, 6.61 eV along b and 6.52 eV along c.", "Up to 13 eV, the mean ε₂, smoothed by 0.1 eV, has peaks of 3.9 at 7.2 eV, 2.6 at 8.9 eV and 4.5 at 10.8 eV.", "Spin–orbit coupling, which is left out, narrows the least direct gap by an estimated 0.05 eV, and may move the onsets by as much."]}, "run_times": {"this_property": ["Our DFT code, HSE06 single point with band energies (52 atoms, 16 k-points, bands at 4 k-points): 6.1 min on 32 vCPUs (AMD EPYC).", "Our DFT code, r²SCAN single point with independent-particle optics (52 atoms, 24 k-points, 12-point k-mesh for the optics, 388 bands, k·p interpolation between the k-points): 80 s on 16 vCPUs (AMD EPYC).", "Our DFT code, r²SCAN single point with independent-particle optics (52 atoms, 24 k-points, 1 k-point for the optics, 138 empty bands): 38 s on 16 vCPUs (AMD EPYC).", "Together these used 3.8 vCPU-hours."]}}